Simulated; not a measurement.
{"formula": "HfGe2F8", "space_group": "C2/m", "property": "large polarons", "method": {"name": "r²SCAN+rVV10, by Fröhlich's model and Feynman's solution of it, from the band masses, the Born charges and the vibrations at Γ, with the response to a field in r²SCAN", "program": "dft", "known_error": "In our tests on six simple semiconductors and halides, the electrons' coupling lay within 20% of the value that follows from measurements in five (listed by Devreese, arXiv:cond-mat/0004497) and was half of it in CuCl (whose measured phonon we took from memory), and holes, edges of d or f bands and compounds of Pb, Bi or Po weren't tested."}, "notes": ["Spin–orbit coupling is left out. Where an edge is made of the levels of Hf, other than s levels, it can change that carrier's mass severalfold, and the other values change with the mass.", "Masses are in electron masses, at the polar phonons' energy from each band edge, and α is the Fröhlich coupling. The model leaves out short-range forces, which can trap a carrier whatever its α.", "Here k is in the reciprocal vectors of the cell that is given.", "The remaining notes are on the crystal's structure and ground state.", "The gap of a halide in r²SCAN+rVV10 is typically 25 to 35% too narrow, by our tests."], "structure": {"cell": {"a": 9.212, "b": 7.24, "c": 5.093, "beta": 104.22}, "sites": [["Hf", "2a", 0, 0, 0], ["Ge", "4i", 0.3565, 0, 0.7154], ["F", "4i", 0.1309, 0, 0.7346], ["F", "4i", 0.3843, 0, 0.0846], ["F", "8j", 0.1279, 0.1963, 0.218]], "relaxed_in": "r²SCAN+rVV10", "starting_structure": "a calculated one from the Alexandria database"}, "values": {"electron_frohlich_coupling": 7.9, "electron_polaron_binding_meV": null, "electron_polaron_mass_m_e": null, "hole_frohlich_coupling": null, "hole_polaron_binding_meV": null, "hole_polaron_mass_m_e": null, "mean_longitudinal_polar_phonon_meV": 43}, "ground_state": {"method": "r²SCAN+rVV10", "program": "dft", "energy_above_hull_meV_per_atom": 76, "magnetic_order": "none"}, "notes_on_the_results": {"notes": ["ε∞ is 2.67 and ε₀ is 59.3, and 1/ε∞ − 1/ε₀, as a mean over directions, is 0.348. The longitudinal polar modes that screen most lie between 21 and 75 meV. One mean stands for them only roughly.", "Electrons, at the zone-boundary point k = (0.5, 0.5, −0.5): the conductivity mass is 1.1, and α uses ⟨√m⟩² = 1.5. Summed over the polar modes, α is 7.90, and with a mean phonon of 44 meV the length √(ħ/2mω) is 7.5 Å. The polaron is bound by 418 meV, and its mass is 220. With the band's anisotropy, the coupling is taken to add to the polaron's mass as α = 11.31 would in a round band. By direction and band, the masses run from about 0.44 to 8.9 or more, so one mass stands for them only roughly. The polaron's binding and mass count as no value, since so strongly coupled a carrier may well trap itself and hop, which a large polaron's model doesn't describe.", "Holes, at a point near k = (0.75, 0, −0.36): the conductivity mass is 1.9, and α uses ⟨√m⟩² = 1.9. Summed over the polar modes, α is 8.92, and with a mean phonon of 43 meV the length √(ħ/2mω) is 6.8 Å. The polaron is bound by 487 meV, and its mass is 130. The polaron's binding and mass are unsure, since so strongly coupled a carrier may well trap itself and hop, which a large polaron's model doesn't describe. None of these numbers for the holes counts as a value, since in r²SCAN+rVV10 another valley at a point near k = (0.04, 0, −0.19), or a flat stretch of the band, lies within 0.05 eV of their edge, and the model leaves that out."]}, "run_times": {"this_property": ["r²SCAN+rVV10 finite-difference Γ-point phonons with their ground state (11 atoms, 60 k-points): 74 s on 16 vCPUs (Intel Xeon).", "r²SCAN DFPT permittivity and Born charges with their ground state (11 atoms, 60 k-points, further k-points of its own for the field's response): 60 s on 4 vCPUs (Intel Xeon Platinum 8488C).", "r²SCAN+rVV10 single point with band energies, 2 runs (11 atoms, 60 k-points): 11 s (bands at 190 k-points) and 13 s (bands at 189 k-points) on 16 vCPUs (Intel Xeon).", "r²SCAN+rVV10 single point with band energies, 7 runs (11 atoms, 60 k-points): from 12 s (bands at 1 k-point) to 19 s (bands at 41 k-points) on 4 vCPUs (Intel Xeon), summing to 1.7 min.", "Together these used 37 vCPU-minutes."]}}